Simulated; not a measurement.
{"formula": "Mg2HgSe3", "space_group": "Cc", "property": "Raman spectrum", "method": {"name": "harmonic modes at Γ, from force constants by displacements in r²SCAN+rVV10, and Born charges and Raman tensors by perturbation theory in r²SCAN, with Placzek's formula for a powder's areas at 532 nm and 300 K, off resonance", "program": "The DFT code, with our own scripts for the modes, their symmetries and their areas", "known_error": "In our tests on 40 insulators, half of 110 measured Raman lines were met within 1.4%, and nine in ten within 7%; the line of largest area was the one that is measured strongest in 8 of 10 crystals (whose spectra we took from memory), and no efficiency was set against a measured one."}, "notes": ["Strongest means of largest area. Widths aren't calculated, and a narrow line may stand taller.", "Only a few kinds of bond are examined in naming a mode's motion, so it may also stretch others.", "Stability away from Γ wasn't calculated.", "The values leave out spin–orbit coupling.", "The remaining notes are on the crystal's structure and ground state.", "The gap in r²SCAN+rVV10 is typically 20 to 30% too narrow, by our tests."], "caution": "Some of these results are doubtful; see the notes after them.", "structure": {"cell": {"a": 7.337, "b": 12.709, "c": 7.361, "beta": 109.6}, "sites": [["Mg", "4a", 0, 0.0821, 0], ["Mg", "4a", 0.0043, 0.2491, 0.5003], ["Hg", "4a", 0.0036, 0.4137, -0.0001], ["Se", "4a", 0.3707, 0.0876, 0.116], ["Se", "4a", 0.3745, 0.2571, 0.6309], ["Se", "4a", 0.3896, 0.4161, 0.1309]], "relaxed_in": "r²SCAN+rVV10", "starting_structure": "a calculated one from the Alexandria database"}, "values": {"lines_allowed_by_symmetry": 33, "strongest_line_cm-1": 53, "strongest_line_percent_of_area": 33, "strongest_line_efficiency_1e-9_per_cm_per_sr": 500, "total_efficiency_1e-9_per_cm_per_sr": 1500, "lines": [{"frequency_cm-1": 27, "symmetry": "A″", "area_percent_of_strongest": null, "kinetic_energy_and_motion": "Hg 75%, Se 22%"}, {"frequency_cm-1": 28, "symmetry": "A′", "area_percent_of_strongest": null, "kinetic_energy_and_motion": "Hg 71%, Se 25%"}, {"frequency_cm-1": 39, "symmetry": "A″", "area_percent_of_strongest": null, "kinetic_energy_and_motion": "Hg 70%, Se 25%"}, {"frequency_cm-1": 41, "symmetry": "A′", "area_percent_of_strongest": null, "kinetic_energy_and_motion": "Se 45%, Hg 41%"}, {"frequency_cm-1": 53, "symmetry": "A′", "area_percent_of_strongest": 100, "kinetic_energy_and_motion": "Se 52%, Hg 31%, Mg 17%"}, {"frequency_cm-1": 61, "symmetry": "A″", "area_percent_of_strongest": 65, "kinetic_energy_and_motion": "Se 49%, Hg 36%, Mg 15%"}, {"frequency_cm-1": 71, "symmetry": "A″", "area_percent_of_strongest": 6, "kinetic_energy_and_motion": "Se 64%, Mg 22%"}, {"frequency_cm-1": 77, "symmetry": "A′", "area_percent_of_strongest": 4, "kinetic_energy_and_motion": "Se 67%, Mg 21%"}, {"frequency_cm-1": 88, "symmetry": "A′", "area_percent_of_strongest": 10, "kinetic_energy_and_motion": "Se 71%, Mg 21%"}, {"frequency_cm-1": 92, "symmetry": "A″", "area_percent_of_strongest": "<1", "kinetic_energy_and_motion": "Se 73%, Mg 22%"}, {"frequency_cm-1": 137, "symmetry": "A′", "area_percent_of_strongest": 9, "kinetic_energy_and_motion": "Se 74%, Hg 20%; stretches Hg–Se"}, {"frequency_cm-1": 137, "symmetry": "A″", "area_percent_of_strongest": 5, "kinetic_energy_and_motion": "Se 68%, Hg 22%; stretches Hg–Se"}, {"frequency_cm-1": 148, "symmetry": "A″", "area_percent_of_strongest": "<1", "kinetic_energy_and_motion": "Se 82%; stretches Hg–Se"}, {"frequency_cm-1": 149, "symmetry": "A′", "area_percent_of_strongest": 5, "kinetic_energy_and_motion": "Se 80%; stretches Hg–Se"}, {"frequency_cm-1": 155, "symmetry": "A″", "area_percent_of_strongest": 4, "kinetic_energy_and_motion": "Se 84%; stretches Hg–Se"}, {"frequency_cm-1": 159, "symmetry": "A′", "area_percent_of_strongest": 11, "kinetic_energy_and_motion": "Se 89%; stretches Hg–Se"}, {"frequency_cm-1": 162, "symmetry": "A″", "area_percent_of_strongest": 9, "kinetic_energy_and_motion": "Se 97%; stretches Hg–Se"}, {"frequency_cm-1": 163, "symmetry": "A′", "area_percent_of_strongest": 36, "kinetic_energy_and_motion": "Se 93%; stretches Hg–Se"}, {"frequency_cm-1": 166, "symmetry": "A″", "area_percent_of_strongest": "<1", "kinetic_energy_and_motion": "Se 95%"}, {"frequency_cm-1": 167, "symmetry": "A′", "area_percent_of_strongest": 18, "kinetic_energy_and_motion": "Se 95%"}, {"frequency_cm-1": 176, "symmetry": "A″", "area_percent_of_strongest": 2, "kinetic_energy_and_motion": "Se 95%; stretches Hg–Se"}, {"frequency_cm-1": 272, "symmetry": "A″", "area_percent_of_strongest": 2, "kinetic_energy_and_motion": "Mg 83%, Se 17%; stretches Mg–Se"}, {"frequency_cm-1": 274, "symmetry": "A′", "area_percent_of_strongest": 1, "kinetic_energy_and_motion": "Mg 85%; stretches Mg–Se"}, {"frequency_cm-1": 274, "symmetry": "A″", "area_percent_of_strongest": 3, "kinetic_energy_and_motion": "Mg 79%, Se 21%; stretches Mg–Se"}, {"frequency_cm-1": 278, "symmetry": "A′", "area_percent_of_strongest": 2, "kinetic_energy_and_motion": "Mg 80%, Se 20%; stretches Mg–Se"}, {"frequency_cm-1": 280, "symmetry": "A″", "area_percent_of_strongest": "<1", "kinetic_energy_and_motion": "Mg 82%, Se 18%; stretches Mg–Se"}, {"frequency_cm-1": 281, "symmetry": "A′", "area_percent_of_strongest": 3, "kinetic_energy_and_motion": "Mg 81%, Se 19%; stretches Mg–Se"}, {"frequency_cm-1": 282, "symmetry": "A′", "area_percent_of_strongest": "<1", "kinetic_energy_and_motion": "Mg 79%, Se 21%; stretches Mg–Se"}, {"frequency_cm-1": 283, "symmetry": "A″", "area_percent_of_strongest": "<1", "kinetic_energy_and_motion": "Mg 78%, Se 22%; stretches Mg–Se"}, {"frequency_cm-1": 286, "symmetry": "A′", "area_percent_of_strongest": 1, "kinetic_energy_and_motion": "Mg 80%, Se 20%; stretches Mg–Se"}, {"frequency_cm-1": 288, "symmetry": "A″", "area_percent_of_strongest": "<1", "kinetic_energy_and_motion": "Mg 86%; stretches Mg–Se"}, {"frequency_cm-1": 289, "symmetry": "A′", "area_percent_of_strongest": "<1", "kinetic_energy_and_motion": "Mg 82%, Se 18%; stretches Mg–Se"}, {"frequency_cm-1": 303, "symmetry": "A″", "area_percent_of_strongest": "<1", "kinetic_energy_and_motion": "Mg 94%; stretches Mg–Se"}], "optical_modes_by_where_symmetry_allows_them": {"Raman and infrared": "16A′ + 17A″"}, "mean_electronic_permittivity": 5.6}, "ground_state": {"method": "r²SCAN+rVV10", "program": "dft", "energy_above_hull_meV_per_atom": 33, "magnetic_order": "none"}, "notes_on_the_results": {"notes": ["Its lines under 50 cm⁻¹ aren't counted among the strongest, in the shares or in the efficiencies. They lie close to the laser's own line, and their areas go nearly as the inverse square of an unsure frequency. As calculated, and in percent of the strongest line above 50 cm⁻¹, those areas are 3 at 27, 75 at 28, 32 at 39 and 172 at 41 cm⁻¹.", "In the vibration at 53 cm⁻¹, with the largest move of an atom taken as 0.1 Å, the first-order changes of length include −0.02 to +0.04 Å for Hg–Se (2.66 to 2.67 Å long).", "For the three strongest lines above 50 cm⁻¹, the sites with at least 15% of the kinetic energy are: Se2 (43%) and Hg (31%) in the A′ line at 53 cm⁻¹; Hg (36%), Se3 (22%) and Se1 (21%) in the A″ line at 61 cm⁻¹; Se2 (48%), Se1 (24%) and Se3 (21%) in the A′ line at 163 cm⁻¹. An element's sites are numbered in the structure's order.", "With a least direct gap of only 1.73 eV in r²SCAN+rVV10, the Raman strengths are rough, and in our test a gap of 1.2 eV gave ZnO the wrong strongest line. They grow fast as a gap narrows, so any error in the gap shows in them, and a laser of 2.33 eV that is near the real gap, or above it, gives other strengths, by resonance.", "Polar modes are given at their transverse frequencies, with only the Raman area that is scattered within about 15 cm⁻¹ of those. Their longitudinal and oblique waves scatter at other frequencies, up to 325 cm⁻¹, and are left out of the lines, the total and the shares."]}, "run_times": {"this_property": ["r²SCAN+rVV10 finite-difference Γ-point phonons with their ground state (12 atoms, 60 k-points): 3.4 min on 16 vCPUs (AMD EPYC).", "r²SCAN DFPT permittivity and Born charges with their ground state (12 atoms, 60 k-points, further k-points of its own for the field's response): 81 s on 16 vCPUs (AMD EPYC).", "r²SCAN DFPT Raman tensors and χ⁽²⁾ with their ground state (12 atoms, 3×3×3 k-mesh, 6×6×6 k-mesh for the density and further k-points of its own for the field's response): 15 min on 16 vCPUs (AMD EPYC).", "Together these used 5.3 vCPU-hours."]}}